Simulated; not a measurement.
{"formula": "Ba4NpZr3O12", "space_group": "Im-3m", "property": "relaxed structure and formation energy", "method": {"name": "r²SCAN+U (U = 1 eV on Np)", "program": "dft", "known_error": "On 18 oxides and halides of Np and Pu in our tests, each left out of the fit of its elements' energies, it missed measured formation enthalpies by 0.04 eV per atom on average, but, partly against estimated enthalpies, it put some halides 0.05 to 0.27 too low."}, "notes": ["A learned potential took the relaxation's first steps, and DFT finished it. No distortion of lower symmetry was looked for, except any that an order of spins or orbitals brings, so the crystal may be unstable against one.", "The values with spin–orbit coupling rest on a further run, with no atom moved and the spins started along c. All the others leave it out.", "The hull is built from a list of measured and predicted phases of these elements, in the same method. Most of those were relaxed by a learned potential and then loosely by DFT, which in a few left the potential's cell as it was.", "The energies of the metals with a U, and of O₂, F₂ and Cl₂, each have a shift that is fitted to measured formation enthalpies.", "A label such as O1 counts that element's sites, in the structure's order.", "The formation energy is relative to bcc Ba, Np's fitted energy, ω-Zr (not its usual form) and O₂'s fitted energy.", "Our list of phases has no other structure of this formula, so none was compared.", "The moments on neptunium are the spins alone, without the orbital moment, which opposes the spin and is usually as large or larger. The real moments on neptunium, and their order, may be quite different, or they may vanish.", "Neptunium has no stable isotope, so this crystal is radioactive.", "The formation energy isn't corrected for spin–orbit coupling.", "In our tests on NpO₂ and PuO₂, the gap in r²SCAN+U was 0.9 to 1.4 eV too narrow (against the measured gaps in McCleskey et al., J. Appl. Phys. 113, 013515, 2013).", "With spin–orbit coupling a gap in r²SCAN+U is usually too narrow, so it needn't be nearer the real one than the gap without.", "r²SCAN+U can choose the wrong magnetic order, or give one to a crystal that really has none."], "caution": "Some of these results are doubtful; see the notes after them.", "structure": {"cell": {"a": 8.529}, "sites": [["Ba", "8c", 0.25, 0.25, 0.25], ["Np", "2a", 0, 0, 0], ["Zr", "6b", 0, 0.5, 0.5], ["O", "12d", 0.25, 0, 0.5], ["O", "12e", 0.2581, 0, 0]], "relaxed_in": "r²SCAN+U (U = 1 eV on Np)", "before_relaxation": {"source": "a calculated one from the Alexandria database", "space_group": "Im-3m", "cell": {"a": 8.6}, "sites": [["Ba", "8c", 0.25, 0.25, 0.25], ["Np", "2a", 0, 0, 0], ["Zr", "6b", 0, 0.5, 0.5], ["O", "12d", 0.25, 0, 0.5], ["O", "12e", 0.2554, 0, 0]]}}, "values": {"formation_energy_eV_per_atom": -3.603, "energy_above_hull_meV_per_atom": 22, "band_gap_eV": 2.34, "density_g_per_cm3": 6.7, "volume_Å3_per_atom": 15.51, "magnetic_order": "antiferromagnetic", "kind_of_order_is_decided_in_this_method": true, "net_moment_μB_per_formula_unit": 0.0, "band_gap_with_spin_orbit_eV": 2.08, "dimensions_of_bonding": 3, "is_polar": false, "nearest_neighbours_Å": {"Zr–O": 2.06, "Np–O": 2.2, "Ba–O": 3.02}, "neighbours": {"Ba": "12 O at 3.02 Å [BaO₁₂ cuboctahedron]", "Np": "6 O at 2.20 Å [NpO₆ octahedron]", "Zr": "6 O (2 at 2.06 and 4 at 2.13 Å) [ZrO₆ octahedron]", "O1": "2 Zr at 2.13 Å (180° apart) and 4 Ba at 3.02 Å", "O2": "1 Zr at 2.06 Å, 1 Np at 2.20 Å and 4 Ba at 3.02 Å"}, "shortest_distances_of_other_pairs_Å": {"Ba–Np": 3.69, "Ba–Zr": 3.69}, "lowest_mixture_of_other_formulas": [{"formula": "BaZrO3", "space_group": "Pm-3m", "share_of_atoms": 0.75, "formation_energy_eV_per_atom": -3.685, "structure_is_from": "the Materials Project"}, {"formula": "BaNpO3", "space_group": "Pnma", "share_of_atoms": 0.25, "formation_energy_eV_per_atom": -3.444, "structure_is_by_analogy": true}], "energy_above_that_mixture_meV_per_atom": 22}, "notes_on_the_results": {"notes": ["Through its 12 O, Ba shares faces with 6 Ba, 2 Np and 6 Zr, and corners with 12 Ba. Through its 6 O, Np shares faces with 8 Ba, and corners with 6 Zr. Through its 6 O, Zr shares faces with 8 Ba, and corners with 2 Np and 4 Zr (Zr–O–Zr 180°).", "The spins lie 7.4 Å or more apart and hardly couple, so they would be paramagnetic at all but the lowest temperatures.", "Occupations of the f shells' natural orbitals, out of 1 for each spin, with U = 1 eV on Np: Np, majority 0.99 × 3, 0.14 × 3, 0.00 and minority 0.11 × 3, 0.04 × 3, 0.00. These 5f orbitals are found without spin–orbit coupling, which would mix them, so the real states are combinations of them.", "The electrons with a U may settle in several states, and this is the lowest that a search found in this cell.", "Whether the band gap is direct is left open, since the calculated cell, of 40 atoms, is nearly 8 copies of a smaller one, whose bands it folds together.", "Its band edges weren't searched for again with spin–orbit coupling, so its gap with that may be too wide."]}, "run_times": {"relaxation_and_ground_state": ["The learned potential PET-OMat, first guess at the structure, which DFT may not use (20 atoms): 7 s on 4 vCPUs (Intel Xeon).", "r²SCAN+U single point, 9 runs: from 11 s (20 atoms, 3×3×3 k-mesh, light settings) to 57 s (20 atoms, 5×5×5 k-mesh, spin-polarised) on 4 vCPUs (Intel Xeon), summing to 4.9 min.", "r²SCAN+U single point, 5 runs (spin-polarised): from 9 s (20 atoms, 6×6×6 k-mesh) to 44 s (40 atoms, 16 k-points, light settings) on 16 vCPUs, summing to 1.8 min.", "r²SCAN+U search for the lowest filling of the orbitals, 2 runs (spin-polarised, light settings): 15 s (20 atoms, 2×2×2 k-mesh) and 60 s (40 atoms, 4 k-points) on 4 vCPUs (Intel Xeon).", "r²SCAN+U relaxation (20 atoms, 3×3×3 k-mesh, spin-polarised, 5 steps): 1.9 min on 4 vCPUs (Intel Xeon).", "r²SCAN+U single point with band energies, 3 runs (40 atoms, spin-polarised): from 38 s (108 k-points, bands at 21 k-points) to 2.4 min (108 k-points, bands at 41 k-points) on 16 vCPUs, summing to 3.8 min.", "r²SCAN+U+SOC single point with band energies (40 atoms, 16 k-points, bands at 12 k-points): 10 min on 16 vCPUs (Intel Xeon).", "Together these used 4.8 vCPU-hours."]}}